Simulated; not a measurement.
{"formula": "Sc2Te3", "space_group": "Fddd", "property": "surface energy and band edges", "of": {"face": "(0 0 1)", "termination": "ScTe2, with Sc2Te2 at 2.04 Å beneath it as cut"}, "method": {"name": "r²SCAN+rVV10 on a slab, with HSE06 for the band edges that are marked so", "program": "dft", "known_error": "In our tests on ten faces, ionisation energies were on average 0.4 eV off in HSE06 and 0.8 in r²SCAN, and up to 1.1 and 1.7 too low (MgO), and seven faces' affinities 0.3 and 0.4 eV off on average, and up to 0.9 and 1.2; the surface energy is untested."}, "notes": ["The cut breaks 8.3 Sc–Te (2.94 Å) bonds per nm², for the two new faces together.", "The slab is bare and stoichiometric. A learned potential (PET-OMat) chose its cut and starting positions, from which r²SCAN+rVV10 relaxed it, with its middle held. A reconstruction may have been missed.", "The remaining notes are on the crystal's structure and ground state.", "With spin–orbit coupling a gap in r²SCAN+rVV10 is usually too narrow, so it needn't be nearer the real one than the gap without."], "caution": "Some of these results are doubtful; see the notes after them.", "values": {"surface_energy_J_per_m2": 0.51, "ionisation_energy_eV": 4.89, "electron_affinity_eV": 4.65, "ionisation_energy_hse06_eV": 5.02, "electron_affinity_hse06_eV": 4.42, "gap_at_face_eV": 0.24, "tensile_surface_stress_averaged_over_directions_N_per_m": 0.1, "outer_atoms_move_out_from_slab_middle_A": {"Sc": -0.39, "Te": 0.1}}, "structure": {"origin_choice": 2, "cell": {"a": 8.255, "b": 11.661, "c": 24.681}, "sites": [["Sc", "16g", 0.125, 0.125, 0.0428], ["Sc", "16g", 0.125, 0.125, 0.3746], ["Te", "16e", 0.378, 0.125, 0.125], ["Te", "32h", 0.1247, 0.3749, 0.5419]], "relaxed_in": "r²SCAN+rVV10", "starting_structure": "a measured one from the Crystallography Open Database", "slab": {"atoms": 40, "thickness_A": 24.7, "surface_cell": {"a": 7.14, "b": 7.14, "gamma": 109.4}}}, "ground_state": {"method": "r²SCAN+rVV10", "program": "dft", "energy_above_hull_meV_per_atom": 0, "magnetic_order": "none"}, "notes_on_the_results": {"notes": ["The values leave out spin–orbit coupling, which takes the crystal's gap from 0.24 to 0.00 eV, and can move both band edges. If it inverts the bands, the real face may have states that cross the gap.", "The remaining notes are on the crystal's structure and ground state.", "In r²SCAN+rVV10, a gap as narrow as this crystal's is often half the real one, or less."]}, "run_times": {"this_property": ["The learned potential PET-OMat, first guess at the structure, which DFT may not use (20 atoms): 9 s on 4 vCPUs (AMD EPYC).", "The learned potential PET-OMat, screening and relaxations of candidate slabs, 3 runs (at most 128 atoms): from 43 s (1 face) to 4.4 min (15 faces) on 16 vCPUs (AMD EPYC), summing to 5.9 min.", "r²SCAN+rVV10 relaxation in a fixed cell, 6 runs (cell with vacuum): from 24 s (20 atoms, 16 k-points, 5 steps) to 3.8 min (120 atoms, 4 k-points, 5 steps) on 16 vCPUs (AMD EPYC), summing to 7.8 min.", "r²SCAN+rVV10 single point, 11 runs: from 10 s (20 atoms, 48 k-points) to 1.8 min (120 atoms, 6 k-points, cell with vacuum) on 16 vCPUs (AMD EPYC), summing to 6.2 min.", "r²SCAN+rVV10 single point (20 atoms, 9 k-points, cell with vacuum): 22 s on 4 vCPUs (AMD EPYC).", "r²SCAN+rVV10 single point with band energies, 3 runs (cell with vacuum): from 59 s (40 atoms, 16 k-points, bands at 20 k-points) to 3.5 min (120 atoms, 6 k-points, bands at 12 k-points) on 16 vCPUs (AMD EPYC), summing to 6.2 min.", "r²SCAN+rVV10 single point with band energies (20 atoms, 32 k-points, bands at 1 k-point): 19 s on 4 vCPUs (AMD EPYC).", "HSE06 single point with band energies, 2 runs (20 atoms, 32 k-points): 54 s (bands at 1 k-point) and 58 s (bands at 4 k-points) on 32 vCPUs (AMD EPYC).", "HSE06 single point, 2 runs (cell with vacuum): 5.7 min (20 atoms, 9 k-points) and 35 min (40 atoms, 4 k-points) on 16 vCPUs (AMD EPYC).", "HSE06 single point, out of memory (80 atoms, 2 k-points, cell with vacuum): 49 s on 16 vCPUs (AMD EPYC).", "Together these used 19 vCPU-hours.", "These runs were for 3 cuts of its faces together."]}}